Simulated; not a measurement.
{"formula": "Na2CdPdF6", "space_group": "P2_1/c", "property": "electric field gradients and quadrupole couplings", "method": {"name": "r²SCAN", "program": "dft", "known_error": "In our tests on 74 crystals, 83 quadrupole couplings of various elements lay typically 10% from the measured ones, and within 25% four times in five, though small ones can be far off."}, "notes": ["The gradients are for atoms at rest. Vzz is the tensor's principal value of largest size. A coupling is the size of eQVzz/h, for the isotope's tabulated quadrupole moment Q (Stone, IAEA, INDC(NDS)-0833, 2021). A site's number counts its element's sites in the structure's order.", "The remaining notes are on the crystal's structure and ground state.", "In our tests on compounds of Rh, Ir, Pd, Pt or Au with oxygen or a halogen, the gap in r²SCAN was typically 30 to 50% narrower than HSE06's, which may itself be too wide."], "structure": {"cell": {"a": 5.242, "b": 5.599, "c": 10.892, "beta": 116.38}, "sites": [["Na", "4e", 0.2848, 0.0636, 0.7535], ["Cd", "2a", 0, 0, 0], ["Pd", "2d", 0.5, 0, 0.5], ["F", "4e", 0.0426, 0.091, 0.1958], ["F", "4e", 0.3308, 0.696, 0.0978], ["F", "4e", 0.4132, 0.2175, 0.0831]], "relaxed_in": "r²SCAN", "starting_structure": "a calculated one from the Alexandria database"}, "values": {"sites": {"Na": {"Vzz_1e21_V_per_m2": 1.06, "asymmetry": 0.33, "Vzz_axis": "at 90° to its shortest bond (to F)", "isotope": "23Na", "quadrupole_coupling_size_MHz": 2.67, "highest_NQR_line_MHz": 1.36}, "Cd": {"Vzz_1e21_V_per_m2": -15.7, "asymmetry": 0.42}, "Pd": {"Vzz_1e21_V_per_m2": null}, "F1": {"Vzz_1e21_V_per_m2": 7.41, "asymmetry": 0.2}, "F2": {"Vzz_1e21_V_per_m2": 12.8, "asymmetry": 0.17}, "F3": {"Vzz_1e21_V_per_m2": 13.5, "asymmetry": 0.27}}}, "ground_state": {"method": "r²SCAN", "program": "dft", "energy_above_hull_meV_per_atom": 66, "magnetic_order": "none"}, "notes_on_the_results": {"notes": ["In 10²¹ V/m², Vzz comes out as −31.5 (asymmetry 0.06) at Pd. That isn't given as a value, since it's what is left of large parts that cancel, on which our codes have disagreed."]}, "run_times": {"this_property": ["r²SCAN single point with electric field gradients (20 atoms, 144 k-points): 13 s on 16 vCPUs (Intel Xeon)."]}}